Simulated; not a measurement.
{"formula": "ZnSO4", "space_group": "F-43m", "property": "relaxed structure and formation energy", "method": {"name": "r²SCAN", "program": "dft", "known_error": "On oxides and halides in our tests, it missed measured formation enthalpies by 0.07 eV per atom and volumes by 1% on average. Its competing phases and elements may have used one too. Put on one zero, their energies agreed within 0.13 meV per atom in nine of ten, but about one magnetic run in fifty ended in another state."}, "notes": ["The hull is built from a list of measured and predicted phases of these elements, in the same method. Most of those were relaxed by a learned potential and then loosely by DFT, which in a few left the potential's cell as it was.", "The formation energy is relative to hcp Zn, orthorhombic S₈ and O₂ molecules.", "A real form can lie above another if it is made at high pressure or temperature. DFT can also misrank two forms, as r²SCAN puts rutile above anatase, and hcp Co above bcc.", "The gap in r²SCAN is typically 20 to 30% too narrow, by our tests."], "caution": "Some of these results are doubtful; see the notes after them.", "values": {"formation_energy_eV_per_atom": -1.471, "energy_above_hull_meV_per_atom": 97, "cohesive_energy_eV_per_atom": 4.1, "band_gap_eV": 5.27, "gap_is_direct": true, "least_direct_gap_eV": 5.27, "density_g_per_cm3": 2.27, "volume_Å3_per_atom": 19.69, "magnetic_order": "none", "dimensions_of_bonding": 3, "is_polar": false, "nearest_neighbours_Å": {"S–O": 1.46, "Zn–O": 1.91}, "neighbours": {"Zn": "4 O at 1.91 Å [ZnO₄ tetrahedron]", "S": "4 O at 1.46 Å", "O": "1 S at 1.46 Å and 1 Zn at 1.91 Å (S–O–Zn 180°)"}, "lowest_mixture_of_other_formulas": [{"formula": "Zn3O(SO4)2", "space_group": "P2_1/m", "share_of_atoms": 0.583, "formation_energy_eV_per_atom": -1.571, "structure_is_from": "the Materials Project"}, {"formula": "ZnS2O7", "space_group": "P-1", "share_of_atoms": 0.417, "formation_energy_eV_per_atom": -1.439, "structure_is_by_analogy": true}], "energy_above_that_mixture_meV_per_atom": 45}, "measured": ["Measured on ZnSO4 (Pnma): cohesive energy 2389 kJ/mol (standard enthalpy of atomisation at 298 K).", "Measured on ZnSO4 (Pnma): cohesive energy 4.1267 eV per atom (standard enthalpy of atomisation at 298 K).", "Measured on ZnSO4 (Pnma): cohesive energy 2389 kJ/mol (enthalpy of atomisation at 298.15 K).", "Measured on ZnSO4 (zinkosite, Pnma): density 3.883 g/cm³ (298 K).", "Measured on ZnSO4 (Pnma): formation enthalpy -1.698 eV/atom (powder, standard thermochemical table).", "Measured on ZnSO4 (zinkosite, Pnma): formation enthalpy -980.1 kJ/mol (298.15 K).", "Measured on ZnSO4 (Pnma): formation enthalpy -983 kJ/mol (powder, standard thermochemical table).", "Measured on ZnSO4 (Pnma): volume 11.48 Å³/atom (diffraction).", "Measured on ZnSO4 (Pnma): volume 11.55 Å³/atom (diffraction)."], "structure": {"cell": {"a": 7.789}, "sites": [["Zn", "4a", 0, 0, 0], ["S", "4c", 0.25, 0.25, 0.25], ["O", "16e", 0.1414, 0.1414, 0.1414]], "relaxed_in": "r²SCAN", "before_relaxation": {"source": "a calculated one from the Materials Project", "space_group": "F-43m", "cell": {"a": 7.746}, "sites": [["Zn", "4a", 0, 0, 0], ["S", "4c", 0.25, 0.25, 0.25], ["O", "16e", 0.1417, 0.1417, 0.1417]]}}, "notes_on_the_results": {"notes": ["A learned potential took the relaxation's first steps, and DFT finished it. Its relaxation looked for no distortion of lower symmetry, except any that an order of spins or orbitals brings. A separate calculation of its harmonic phonons, in the same method, gave an imaginary mode. That may mean that the crystal would distort at 0 K. These values are for the structure as given.", "Through its 4 O, Zn shares corners with 4 S. Through its 4 O, S shares corners with 4 Zn.", "The crystal lies 97 meV per atom above another structure of this formula, one built by analogy with a form of MgSO₄, in space group Cmcm. That structure has a formation energy of −1.568 eV per atom and 11.1 Å³ per atom, and is listed with 12 atoms in its primitive cell. On its own mesh of k-points, that structure's gap is 4.5 eV in r²SCAN.", "Another structure of this formula, a measured one (COD 9009831) in space group Pnma, lies 94 meV per atom below the crystal.", "The relaxed crystal is itself among the listed phases, one from the Materials Project, and the Materials Project or the COD lists a sample in its space group.", "No moments survive from a start with parallel spins.", "The band gap is direct, at Γ. The valence bands are as high at L, to within 0.01 eV."]}, "run_times": {"relaxation_and_ground_state": ["r²SCAN single point, 2 runs (6 atoms): 7 s (5×5×5 k-mesh, spin-polarised) and 7 s (7×7×7 k-mesh) on 4 vCPUs (AMD EPYC).", "r²SCAN relaxation (6 atoms, 5×5×5 k-mesh, 4 steps): 5 s on 4 vCPUs (AMD EPYC).", "r²SCAN single point with band energies, 2 runs (6 atoms, 4×4×4 k-mesh): 6 s (bands at 33 k-points) and 7 s (bands at 11 k-points) on 4 vCPUs (AMD EPYC).", "Together these used 2.1 vCPU-minutes."]}}